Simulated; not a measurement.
{"formula": "Sr3CaU2N6", "space_group": "C2/m", "property": "band gap", "method": {"name": "HSE06, without phonons or spin–orbit coupling", "program": "dft", "known_error": "We have no test on such magnets, and in our tests on four magnetic dioxides of actinides HSE06 missed the measured gap by 0.3 eV on average."}, "notes": ["Whether the gap is direct is judged in the zone of the magnetic cell, which is twice as large as the crystal's primitive cell and folds its bands.", "Spin–orbit coupling, which is left out, splits the 5f bands of uranium, and may change this gap markedly.", "HSE06 with spin–orbit coupling isn't set up here for magnets.", "The remaining notes are on the crystal's structure and ground state.", "A partly filled 5f shell has several states in r²SCAN, and a calculation can end in one that is up to 0.1 eV per atom above the lowest, with another gap and another ranking of the magnetic orders. In our tests against measurement, r²SCAN bound U₂N₃ too strongly, by 0.12 to 0.15 eV per atom, though it had UN's formation energy right.", "The ground state's moments on uranium are the spins alone, without the orbital moments that spin–orbit coupling brings. The real moments on uranium, and their order, may be quite different, or they may vanish.", "r²SCAN puts the filled 5f levels of uranium too high and the empty ones too low, so the real gap may be much wider than r²SCAN's.", "The ground state's two gaps alone don't show whether spin–orbit coupling has inverted the bands.", "r²SCAN can choose the wrong magnetic order, or give one to a crystal that really has none."], "structure": {"cell": {"a": 15.497, "b": 3.621, "c": 7.267, "beta": 105}, "sites": [["Sr", "2a", 0, 0, 0], ["Sr", "4i", 0.3378, 0, 0.6646], ["Ca", "2c", 0, 0, 0.5], ["U", "4i", 0.3346, 0, 0.1742], ["N", "4i", 0.1672, 0, 0.6217], ["N", "4i", 0.1829, 0, 0.0587], ["N", "4i", 0.4757, 0, 0.2424]], "relaxed_in": "r²SCAN", "starting_structure": "a calculated one from the Alexandria database"}, "values": {"band_gap_eV": 1.92, "gap_type": "direct", "least_direct_gap_eV": 1.92, "band_gap_with_spin_orbit_eV": null}, "ground_state": {"method": "r²SCAN", "program": "dft", "energy_above_hull_meV_per_atom": 25, "band_gap_eV": 0.47, "band_gap_with_spin_orbit_eV": 0.36, "magnetic_order": "antiferromagnetic"}, "run_times": {"this_property": ["HSE06 single point with band energies, 2 runs (24 atoms, 18 k-points, bands at 6 k-points, spin-polarised): 12 to 15 min each on 16 vCPUs (Intel Xeon).", "PBEsol+U single point, 2 runs (24 atoms, 8 k-points, spin-polarised): 38 to 57 s each on 4 vCPUs (Intel Xeon).", "PBEsol+U search for the lowest filling of the orbitals (24 atoms, 8 k-points, spin-polarised, light settings): 46 s on 4 vCPUs (Intel Xeon).", "Together these used 7.2 vCPU-hours."]}}